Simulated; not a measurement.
{"formula": "LaRuZn2", "space_group": "C2/c", "property": "optical response and colour of a metal", "method": {"name": "r²SCAN", "program": "dft", "known_error": "In our tests on 21 metals, its reflectance near 633 nm missed the measured one by 4 percentage points in the median, but by 19 to 28 in copper, TiN and AuAl₂, and in an earlier test by 38 in VN."}, "notes": ["The spectrum is that of independent particles, without local fields or spin–orbit coupling. The free electrons' damping isn't calculated, but taken as 0.1 eV. The transitions between bands are smeared by 0.1 eV, and their lifetimes, which would smooth peaks and dips, are left out.", "A reflectance is a flat surface's at normal incidence, and the colour is that of its mirror reflection in daylight. They and ε are means over polarisations. The film is free-standing and has that mean ε, and the sunlight is AM1.5G. The sphere is far smaller than the wavelength, and a value for a range is a mean over photon energy.", "r²SCAN misplaces the f levels of La, so the transitions from or to them are unreliable.", "The lowest plasmon is taken as the first energy at which ε₁ rises through zero with an ε₂ under 2, or under 5 if that zero is sharp. The strongest peak of energy loss can lie far higher. Over 8 eV ε₁ often grazes zero, so the plasmon can be many eV wide, and another zero could have counted. Its energy hasn't been tested against measurement."], "caution": "The crystal's structure or ground state is in some doubt; see the notes after the results.", "structure": {"cell": {"a": 6.112, "b": 11.452, "c": 4.928, "beta": 114.64}, "sites": [["La", "4e", 0, 0.1354, 0.25], ["Ru", "4e", 0, 0.7893, 0.25], ["Zn", "8f", 0.1051, 0.4038, 0.0471]], "relaxed_in": "r²SCAN", "starting_structure": "a calculated one from the Open Quantum Materials Database"}, "values": {"unscreened_plasma_energy_of_free_electrons_eV": 3.44, "least_unscreened_plasma_energy_over_polarisations_eV": 2.64, "polarisation_of_plasmon_and_onset": "in the direction in which the crystal conducts best", "lowest_plasmon_eV": 14.2, "interband_onset_eV": null, "reflectance_percent": {"450 nm": 53, "550 nm": 57, "633 nm": 58, "650 nm": 58}, "permittivity_at_633_nm": {"ε1": -0.22, "ε2": 26}, "interband_ε2": {"0.5 eV": 30, "0.75 eV": 22, "1 eV": 27, "1.25 eV": 38, "1.5 eV": 34, "2 eV": 25, "3 eV": 15, "5 eV": 8.1}, "plasmonic_quality_−ε1/ε2_at_633_nm": 0.01, "colour_CIELAB": {"L*": 80, "a*": 0, "b*": 3, "C*": 3}, "sunlight_absorbed_by_an_opaque_piece_percent": 43, "daylight_through_a_10_nm_film_percent": 20, "width_of_hyperbolic_range_eV": 0.0, "absorption_of_a_small_sphere_in_water_um2_per_um3": {"400 to 700 nm": 14, "700 to 1350 nm": 3.7}, "mean_interband_ε2_from_800_to_2500_nm": 30}, "ground_state": {"method": "r²SCAN", "program": "dft", "energy_above_hull_meV_per_atom": 28, "magnetic_order": "none"}, "notes_on_the_results": {"notes": ["The free electrons' plasma energy is 3.44 eV (4.5 at 10° from c, 2.9 at 35° from a and 2.6 along b). The plasmon is given for light polarised in the direction in which the crystal conducts best. That polarisation's ε₁ first rises through zero at 0.67 eV, but with an ε₂ of 35 that is too damped to count as a plasmon. The lowest zero that is sharp, or has little loss, is the plasmon at 14.20 eV.", "Up to 8 eV, the mean ε₂ of the transitions between bands has a local peak of 38 at 1.3 eV. For light polarised in the direction in which the crystal conducts best, the ε₂ of the transitions between bands is already over 1 at 0.3 eV, the lowest energy that is looked at, so no onset is given. A clear window, in which it stays under 1 just above the plasmon, is looked for only where the plasmon lies under 5 eV.", "At 633 nm, by axis, ε is −8.2 + 27i at 3° from c, 3.7 + 23i nearly perpendicular to the bc plane and 3.8 + 28i along b. Depending on the polarisation, the reflectance runs from 54 to 64%, a contrast of 10 points.", "The absorption of a small sphere of it in water has no strong, clear peak between 0.5 and 5 eV, but rises to 65 μm² per μm³ by 5 eV. The sphere's plasmon needs ε₁ near −3.5 and a small ε₂.", "From 1.36 eV to 2.24 eV, ε₁ is negative for one polarisation and positive for another, and that is the widest of several such stretches. But to count as hyperbolic it has to be larger in size than ε₂ in both, and no such range is 0.05 eV wide. Within that stretch it comes nearest at 1.78 eV, where ε is −10 + 33i at 6° from c and 7.7 + 24i nearly perpendicular to the bc plane.", "The remaining notes are on the crystal's structure and ground state.", "The crystal lies 28 meV per atom above another structure of this formula, one built by analogy with a form of Ca₂LaRu, in space group Pnma."]}, "run_times": {"this_property": ["r²SCAN single point with independent-particle optics (8 atoms, 384 k-points, 132 bands, k·p interpolation between the k-points): 2.1 min on 4 vCPUs (Intel Xeon)."]}}